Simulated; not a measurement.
{"material": "amorphous Si₆₄C₂₉O₇ at 2.610 g/cm³", "nominal_atomic_percent": {"C": 29.0, "O": 7.0, "Si": 64.0}, "how_its_cells_were_made": "Learned potentials (NEPs) cooled 6 melts of about 100 atoms (starting temperature 3200 to 3600 K) at 7.6 to 130 K/ps, at the stated density. Of several coolings of each, the amorphous one of lowest energy was annealed by the learned potential PET-MAD. The amorphous ones were 6 from the NEP fitted to PBEsol. VASP, in r²SCAN+rVV10 without spin, then relaxed each glass's atoms at 0 K. Springs hindered gas molecules from forming while it was hot, and O from bonding to C or H. The density is an input. So fast a quench leaves far more dangling bonds than a real film has, and the composition may really crystallise or unmix.", "cells": 6, "density": {"method": "It's an input.", "g_per_cm3": 2.61}, "pressure": {"method": "The static pressure at that density, in r²SCAN+rVV10 by our DFT code.", "known_error": "It was within 1.5 GPa of VASP's in 19 films. It depends on the quench, and isn't a prediction of a deposited film's stress.", "gpa": -3.6}, "thermal_conductivity": {"method": "Calculated by the harmonic theory of Allen and Feldman, in r²SCAN+rVV10 without spin, by our plane-wave PAW DFT code. That relaxed each cell's atoms again at its volume, to 0.003 eV/Å, and found its force constants by perturbation theory, at 500 eV and the k-point (¼, ¼, ¼). They were interpolated to 4×4×4 wavevectors, with the long-ranged forces of the Born charges. Those forces are left out in cells 3, 4, 5 and 6, where the filled and empty levels at that k-point, which may be a defect's, lie within 0.5 eV, and the levels there are smeared by 0.05 eV. A mode's diffusivity sums its couplings to the others by the heat flux, and we gave that sum's delta function a Gaussian's standard deviation of 1.4 meV, which is four spacings of the lower half of the modes. The modes have Bose–Einstein statistics, and the structure is frozen at every temperature. Anharmonicity, the long free paths of sound waves, any electrons' heat and a film's interfaces are left out.", "known_error": "It failed its check, and can read far too low. For 17 films of silicon nitride, silicon and carbon at room temperature, it gave a median 0.7 of the measured value, and 0.4 to 1.0 for eight in ten. It told them apart no better than one constant does. Hydrogenated silicon came out at a third of the measured value, and a bulk diamond-like carbon at under a tenth. Three carbon films read 0.8 to 1.5 at room temperature, and 0.4 to 0.9 at 100 K.", "numerical_tests": "In tests on ten networks' cells, more k-points moved the value at 300 K by 1% or less, and the Born charges' forces by up to 3%. Twice the atoms raised silicon's by 11%. VASP's force constants, with our own sum, agreed within about 1% in one cell.", "cautions": ["Some of these results are doubtful; see the notes after them."], "at_300_k_w_per_m_k": 0.886, "its_standard_error_over_the_cells": 0.009, "by_cell_at_300_k_w_per_m_k": {"1": 0.864, "2": 0.904, "3": 0.894, "4": 0.903, "5": 0.895, "6": 0.854}, "thermal_diffusivity_at_300_k_mm2_per_s": 0.457, "by_temperature_w_per_m_k": {"100 K": 0.428, "150 K": 0.624, "200 K": 0.75, "250 K": 0.832, "300 K": 0.886, "400 K": 0.949, "500 K": 0.983, "600 K": 1.0}, "notes_on_the_results": {"cautions": ["In every cell, halving or doubling the Gaussian changes the value at 100 K by 12 to 20%."]}}, "minimum_thermal_conductivity": {"method": "Cahill and Pohl's formula, for comparison, with the speeds of sound from Voigt's averages of VASP's r²SCAN+rVV10 elastic constants. For those a learned potential proposed how the ions follow a strain.", "known_error": "For 17 films, the value at 300 K was a median 0.75 of the measured one, and 0.55 to 1.5 for eight in ten. It told them apart no better than one constant does.", "longitudinal_and_transverse_speeds_km_per_s": [8.81, 5.38], "at_300_k_w_per_m_k": 1.4, "at_high_temperature_w_per_m_k": 1.8}, "thermodynamics": {"method": "Our harmonic sums over the same r²SCAN+rVV10 modes of our DFT code, at constant volume.", "known_error": "They weren't checked against measurements. They leave out anharmonicity, expansion, the glass transition and the configurational entropy.", "heat_capacity_j_per_g_k": {"100 K": 0.222, "150 K": 0.394, "200 K": 0.539, "250 K": 0.654, "300 K": 0.743, "400 K": 0.864, "500 K": 0.936, "600 K": 0.981}, "vibrational_entropy_at_300_k_j_per_k_and_mole_of_atoms": 14.0, "zero_point_energy_mev_per_atom": 85.5}, "vibrations": {"method": "Our sums over the same harmonic r²SCAN+rVV10 modes and Allen–Feldman diffusivities of our DFT code, with the cells pooled. A participation ratio is 1 where all atoms share a mode's energy equally.", "known_error": "They weren't checked against measurements. In four cells of various glasses, VASP's wavenumbers agreed within about 5 cm⁻¹ (root mean square). So small a cell describes the lowest band poorly, and overstates a localised mode's participation ratio.", "columns": ["per cent of the modes", "their mean diffusivity in mm²/s", "per cent of the conductivity at 300 K", "their mean participation ratio at Γ", "per cent of the infrared intensity at Γ, by the Born charges of cells 1 and 2"], "by_wavenumber_per_cm": {"0 to 100": [1.5, 2.563, 12.1, 0.08, 0.0], "100 to 200": [12.5, 0.727, 28.3, 0.36, 1.1], "200 to 300": [16.8, 0.56, 27.2, 0.44, 2.4], "300 to 400": [16.4, 0.444, 18.9, 0.43, 2.7], "400 to 500": [13.6, 0.283, 8.7, 0.35, 4.6], "500 to 600": [9.7, 0.122, 2.3, 0.22, 8.9], "600 to 700": [9.6, 0.073, 1.1, 0.14, 20.2], "700 to 800": [9.6, 0.082, 1.0, 0.13, 34.7], "800 to 900": [6.6, 0.059, 0.4, 0.08, 18.9], "900 to 1000": [2.8, 0.02, 0.0, 0.04, 6.2], "1000 to 1100": [0.8, 0.012, 0.0, 0.03, 0.3], "1100 to 1200": [0.2, 0.001, 0.0, 0.02, 0.0]}}, "run_times": ["r²SCAN+rVV10 relaxation, perturbation theory with a field and Allen–Feldman sums in our DFT code, 2 runs (100 atoms): 705 to 849 s each on 16 vCPUs (AMD EPYC).", "r²SCAN+rVV10 relaxation, perturbation theory and Allen–Feldman sums in our DFT code, 4 runs (100 atoms): 466 to 547 s each on 16 vCPUs (AMD EPYC)."]}